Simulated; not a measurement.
{"formula": "Ba8PtN2", "space_group": "C2/m", "property": "magnetic ground state among collinear orders", "method": {"name": "r²SCAN+rVV10", "program": "dft", "known_error": "On metals with no moment on V to Ni or in an f shell in our tests, it told rightly whether a magnet has a net moment or is an antiferromagnet in 4 of 7, gave moments to 7 of 18 that have no magnetic order, and made weak magnets' moments several times too large. Its competing phases and elements may have used any of our builds. Put on one zero, their energies agreed within 0.13 meV per atom in nine of ten, but about one magnetic run in fifty ended in another state."}, "notes": ["The values with spin–orbit coupling rest on a further run, with no atom moved and the spins started along c. All the others leave it out.", "r²SCAN+rVV10 can give a metal moments that are too large, or that the real one lacks, and can choose the wrong order."], "caution": "Some of these results are doubtful; see the notes after them.", "values": {"magnetic_order": "ferromagnetic", "kind_of_order_is_decided_in_this_method": false, "net_moment_μB_per_formula_unit": 0.35, "magnetisation_T": 0.007, "spin_polarisation_at_fermi_level_percent": -6, "with_spin_orbit": {"net_spin_moment_μB_per_formula_unit": 1.21}, "without_it_on_the_same_k_points": {"net_spin_moment_μB_per_formula_unit": 1.25}, "list_of_orders": [{"order": "parallel spins", "energy_meV_per_magnetic_atom": 0}, {"order": "no moments", "energy_meV_per_magnetic_atom": 139}]}, "structure": {"cell": {"a": 14.358, "b": 10.543, "c": 7.283, "beta": 89.65}, "sites": [["Ba", "4i", 0.1721, 0, 0.2885], ["Ba", "4i", 0.3608, 0, 0.7278], ["Ba", "8j", 0.1131, 0.1867, 0.7613], ["Pt", "2a", 0, 0, 0], ["N", "4i", 0.199, 0, 0.6275]], "relaxed_in": "r²SCAN+rVV10", "starting_structure": "a calculated one from the Alexandria database"}, "ground_state": {"method": "r²SCAN+rVV10", "program": "dft", "energy_above_hull_meV_per_atom": 60}, "notes_on_the_results": {"notes": ["By their coarse meshes of k-points, the list's energies can be several meV off.", "The polarisation is averaged over about 0.1 eV, and is negative since it favours the minority spin.", "The magnetic order is undecided, since no order with opposed spins was tried. The values are for parallel spins. The moment lies between the atoms.", "This is the lowest state found from two collinear starts. The list's distances and energies, per Pt, are from rougher runs with fewer k-points, on the structure relaxed from parallel spins. With the two compared states relaxed and with the full k-points, the best other state lies 122 meV per Pt higher. Most of the moment lies outside the spheres of the atoms that count as magnetic, so these energies aren't couplings between those atoms' spins.", "Its states at the Fermi level have no value with spin–orbit coupling, since the ground state and the further runs with it and without it don't all have the same net moment, which may or may not be the coupling's doing."]}}